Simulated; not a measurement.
{"reaction": "BCl2(OMe) → BHCl2 + HCHO", "what": "β-Hydride elimination from OMe in dichloro(methoxy)borane, in the gas", "ligands": {"OMe": "methoxo"}, "about": "Each species is calculated as one uncharged molecule in vacuum, in its lowest form found, whatever its form in a real solid, liquid or vapour. Molecules are chosen to fill series, and some have never been made.", "series": ["β-Hydride elimination from OMe in MCl2(OMe), in the gas", "β-Hydride elimination from X in BCl2X, in the gas", "β-Hydride elimination from OMe in B(OMe)Z2, in the gas"], "method": {"program": "The DFT code, in Gaussian basis sets, with all electrons and scalar relativity (X2C).", "structures": "Shapes, conformers and spins were searched with the learned potential OrbMol-v2. The lowest few of each spin were then relaxed in PBE0-D3(BJ), which also gave the harmonic vibrations. That used x2c-TZVPPall on C and H, and the energies' basis on other atoms.", "energies": "Single points on those structures, each with a search for lower electronic states, in x2c-TZVPPall (quadruple zeta from K on) with added diffuse functions, and with no counterpoise correction. Open shells are unrestricted, and so is a singlet where that lowers it. Each species has the spin that is lowest in ωB97M-V, which is the main method. ωB97M(2) is a double hybrid.", "CCSD(T)": "On restricted Hartree–Fock orbitals, in x2c-TZVPPall, plus MP2's change on going to x2c-QZVPPall with added diffuse functions. Hf to Hg instead have cc-pwCVTZ-PP and cc-pwCVQZ-PP, with core potentials. The valence is correlated, with any shells just under it, and the rest is frozen. It isn't extrapolated to a complete basis.", "thermal_terms": "An ideal gas at 1 bar, of rigid rotors with PBE0-D3(BJ)'s unscaled harmonic vibrations. The entropy of modes under about 100 cm⁻¹ is damped by Grimme's formula. Only one conformer counts, so entropies and free energies of floppy molecules are rough. All the methods share these terms, and the spin–orbit shift.", "charges_and_bond_orders": "Intrinsic charges and spin populations come from the DFT code's own form of intrinsic atomic orbitals, and bond orders are Wiberg–Mayer indices in similar orbitals.", "spin_orbit_coupling": "Only degenerate radicals' first-order lowering is counted, from their PBE0 orbitals, or for a free atom from the DFT code's built-in PBE atom."}, "check_against_measurements": "This kind of step is unchecked, as the check had no such case. On 16 measured enthalpies of reductive elimination (of H2, CH4, SiH4 or a halogen, mostly from groups 13 and 14), ωB97M-V is off by a mean of 11 kJ/mol (3.7%), and passes the marks that were set beforehand.", "check_of_the_search": "Of 139 random reactions that were searched again, with 2.5 times the effort and other random starts, 0 of 263 species and 2 of 32 saddles came out over 4 kJ/mol lower. The largest fall in a barrier was 41 kJ/mol (13%). The reaction enthalpies moved by a mean of 0.1 kJ/mol (0.04%). That leaves out 1 whose repeat hadn't ended.", "products_less_reactants": {"enthalpy_at_298_K_kJ_per_mol": {"ωB97M-V": 224.5, "PBE0-D3(BJ)": 231.7, "r²SCAN-D4": 230.5, "ωB97M(2)": 222.1, "CCSD(T)": 219.5}, "agreement": "The 5 values agree on its sign. They span 12 kJ/mol, or 5% of ωB97M-V's.", "its_parts_kJ_per_mol": {"ωB97M-V electronic energy": 242.6, "spin–orbit shift": 0.0, "PBE0-D3(BJ) zero-point energy": -21.3, "heating to 298 K": 3.2}, "PBE0-D3(BJ)_entropy_at_298_K_J_per_mol_K": 153, "ωB97M-V_Gibbs_energy_at_1_bar_kJ_per_mol": {"298 K": 179, "500 K": 147, "700 K": 116}, "D3(BJ)_dispersion's_part_of_PBE0's_value_kJ_per_mol": 6.3}, "barrier": {"path": "One step, in the reactant's spin, in which a hydrogen moves from the ligand's β carbon to the centre, through a four-membered ring. No other mechanism was searched, and one may be faster.", "search": "It's the lowest found in 16 tries with the learned potential OrbMol-v2, refined in PBE0-D3(BJ). It was followed downhill to both sides in PBE0-D3(BJ) too.", "check_against_measurements": "This reaction counts as unchecked, as the check had too few cases like it. A check on 9 measured activation energies (of β-hydride elimination from alkyls of B, Al and Ga, and of the decay of SiH4, Si2H6 and GeH4) missed its marks, as only 5 gave a saddle in PBE0. With ωB97M-V added for such saddles, 9 of the same cases give one, and ωB97M-V is off by a mean of 10 kJ/mol (6.3%), and most on Si2H6, whose saddle lies under its products. Its changes between like molecules are 83% off, and too few are clear for a verdict.", "from_the_separate_reactants_to_the_saddle_without_tunnelling": {"enthalpy_at_298_K_kJ_per_mol": {"ωB97M-V": 277.7, "PBE0-D3(BJ)": 274.7, "r²SCAN-D4": 271.5, "ωB97M(2)": 280.1, "CCSD(T)": 281.9}, "agreement": "The 5 values agree on its sign. They span 10 kJ/mol, or 4% of ωB97M-V's.", "its_parts_kJ_per_mol": {"ωB97M-V electronic energy": 292.2, "spin–orbit shift": 0.0, "PBE0-D3(BJ) zero-point energy": -13.1, "heating to 298 K": -1.5}, "PBE0-D3(BJ)_entropy_at_298_K_J_per_mol_K": -6, "ωB97M-V_Gibbs_energy_at_1_bar_kJ_per_mol": {"298 K": 279, "500 K": 280, "700 K": 280}, "D3(BJ)_dispersion's_part_of_PBE0's_value_kJ_per_mol": -1.3}, "saddle_in_PBE0-D3(BJ)": {"imaginary_wavenumber_cm⁻¹": 519, "breaking": [{"bond": "C–H", "length_Å": 1.952, "order": 0.1}, {"bond": "B–O", "length_Å": 1.633, "order": 0.56}], "forming": [{"bond": "B–H", "length_Å": 1.245, "order": 0.79}], "moving_hydrogen's_intrinsic_charge_e": 0.01, "centre's_intrinsic_charge_e": 0.08, "atoms_Å": "B 0.000 0.000 0.000; Cl -1.072 1.296 -0.630; Cl 1.701 -0.088 -0.548; C -0.777 -0.747 1.763; O 0.098 0.135 1.625; H -0.528 -1.119 -0.137; H -0.567 -1.626 2.384; H -1.803 -0.591 1.412"}}, "rates": {"method": "Transition-state theory for this one path, with no tunnelling or recrossing. It's capped where the step or its reverse would outrun the collisions of hard spheres 5 Å across. It's the forward rate alone, in the high-pressure limit, so a small molecule at a reactor's pressure can be far slower, and a surface far faster. The rates aren't checked against measurements, and an error of 10 kJ/mol changes one 8-fold at 300 °C. The methods share their entropies, whose error can be tenfold too, and isn't in the spread.", "200 °C": {"log10_of_the_rate_per_s": {"ωB97M-V": -17.9, "PBE0-D3(BJ)": -17.6, "r²SCAN-D4": -17.2, "ωB97M(2)": -18.2, "CCSD(T)": -18.4}, "spread_across_methods_in_powers_of_ten": 1.1, "in_ωB97M-V": {"set_by": "the saddle", "ΔH_kJ_per_mol": 277, "log10_of_the_prefactor_of_exp(−ΔH/RT)_per_s": 12.7}}, "300 °C": {"log10_of_the_rate_per_s": {"ωB97M-V": -12.5, "PBE0-D3(BJ)": -12.2, "r²SCAN-D4": -11.9, "ωB97M(2)": -12.7, "CCSD(T)": -12.8}, "spread_across_methods_in_powers_of_ten": 0.9, "in_ωB97M-V": {"set_by": "the saddle", "ΔH_kJ_per_mol": 277, "log10_of_the_prefactor_of_exp(−ΔH/RT)_per_s": 12.8}}, "400 °C": {"log10_of_the_rate_per_s": {"ωB97M-V": -8.6, "PBE0-D3(BJ)": -8.4, "r²SCAN-D4": -8.1, "ωB97M(2)": -8.8, "CCSD(T)": -8.9}, "spread_across_methods_in_powers_of_ten": 0.8, "in_ωB97M-V": {"set_by": "the saddle", "ΔH_kJ_per_mol": 277, "log10_of_the_prefactor_of_exp(−ΔH/RT)_per_s": 12.9}}}, "species": [{"species": "BCl2(OMe)", "name": "dichloro(methoxy)borane", "formula": "CH3BCl2O", "spin": "singlet", "starts_relaxed": {"by the learned potential": 24, "by DFT, until clearly higher": 3}, "in_PBE0-D3(BJ)": {"bonds_to_the_centre": [{"ligand": "Cl", "count": 1, "distances_Å": {"B–Cl": 1.762}, "bond_order": 1.13, "relaxed_force_constant_N_per_m": 328, "ligand's_intrinsic_charge_e": -0.12}, {"ligand": "Cl", "count": 1, "distances_Å": {"B–Cl": 1.751}, "bond_order": 1.16, "relaxed_force_constant_N_per_m": 352, "ligand's_intrinsic_charge_e": -0.09}, {"ligand": "OMe", "count": 1, "distances_Å": {"B–O": 1.332}, "bond_order": 1.2, "relaxed_force_constant_N_per_m": 689, "ligand's_intrinsic_charge_e": -0.14}], "angles_degrees": {"Cl–B–Cl": [119], "Cl–B–O": [118, 122]}, "centre's_charge_e": {"intrinsic": 0.35, "Bader": 2.18}, "dipole_moment_D": 2.35, "highest_filled_level_eV": -8.94, "orbital_gap_eV": 8.55, "zero_point_energy_kJ_per_mol": 130.4, "entropy_at_298_K_J_per_mol_K": 334, "strongest_harmonic_infrared_bands_[cm⁻¹,km/mol]": [[979, 396], [1037, 29], [1384, 443], [1509, 131], [3060, 31]], "atoms_Å": "B 0.000 0.000 0.000; Cl -1.330 0.581 -0.998; Cl 1.635 0.502 -0.376; C -1.466 -1.287 1.441; O -0.189 -0.813 1.038; H -1.931 -1.864 0.641; H -1.308 -1.924 2.309; H -2.118 -0.456 1.708"}}, {"species": "BHCl2", "name": "dichloroborane", "formula": "HBCl2", "spin": "singlet", "starts_relaxed": {"by the learned potential": 16, "by DFT, until clearly higher": 3}, "in_PBE0-D3(BJ)": {"bonds_to_the_centre": [{"ligand": "H", "count": 1, "distances_Å": {"B–H": 1.186}, "bond_order": 0.95, "relaxed_force_constant_N_per_m": 395, "ligand's_intrinsic_charge_e": 0.03}, {"ligand": "Cl", "count": 2, "distances_Å": {"B–Cl": 1.734}, "bond_order": 1.27, "relaxed_force_constant_N_per_m": 369, "ligand's_intrinsic_charge_e": -0.05}], "angles_degrees": {"Cl–B–Cl": [121], "Cl–B–H": [120]}, "centre's_charge_e": {"intrinsic": 0.07, "Bader": 2.01}, "dipole_moment_D": 0.47, "highest_filled_level_eV": -9.27, "orbital_gap_eV": 7.47, "zero_point_energy_kJ_per_mol": 39.0, "entropy_at_298_K_J_per_mol_K": 268, "strongest_harmonic_infrared_bands_[cm⁻¹,km/mol]": [[745, 27], [783, 9], [911, 177], [1095, 256], [2697, 69]], "atoms_Å": "B 0.000 0.000 0.000; H -0.209 -0.085 -1.164; Cl 1.224 1.085 0.574; Cl -0.923 -0.961 1.110"}}, {"species": "HCHO", "name": "formaldehyde", "formula": "CH2O", "smiles": "C=O", "spin": "singlet"}], "run_times": ["search over shapes, conformers and spins, with the learned potential OrbMol-v2, 3 runs (4 to 8 atoms): 12 to 35 s each on 4 vCPUs (AMD EPYC, Intel Xeon).", "PBE0-D3(BJ) relaxations and vibrations, in the DFT code, 3 runs (4 to 8 atoms): 8 to 177 s each on 4 vCPUs (AMD EPYC).", "single points in four functionals, with PBE0's charges and bond orders, in the DFT code, 4 runs (4 to 8 atoms): 11 to 53 s each on 4 vCPUs (AMD EPYC).", "CCSD(T) in a triple-zeta basis, and MP2 in a quadruple-zeta one, in the DFT code, 2 runs (8 atoms): 28 to 30 s each on 8 vCPUs (AMD EPYC).", "CCSD(T) in a triple-zeta basis, and MP2 in a quadruple-zeta one, in the DFT code, 2 runs (4 atoms): 4 to 15 s each on 4 vCPUs (AMD EPYC).", "search for the saddle point, with the learned potential OrbMol-v2 (8 atoms): 73 s on 4 vCPUs (AMD EPYC).", "PBE0-D3(BJ) saddle search and vibrations, in the DFT code (8 atoms): 174 s on 4 vCPUs (AMD EPYC)."]}